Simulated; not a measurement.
{"formula": "Y2Ni8P", "space_group": "Amm2", "property": "electric field gradients and quadrupole couplings", "method": {"name": "r²SCAN", "program": "our DFT code", "known_error": "In our tests on 74 crystals, none a known magnet or with a U, 83 quadrupole couplings lay typically 10% from the measured ones, but small ones can be far off, and in four salts with nearly degenerate d orbitals Fe's Mössbauer splittings were mostly 1.6 to 3 times too large."}, "notes": ["The gradients are for atoms at rest. Vzz is the tensor's principal value of largest size. A coupling is the size of eQVzz/h, for the isotope's tabulated quadrupole moment Q (Stone, IAEA, INDC(NDS)-0833, 2021). A site's number counts its element's sites in the structure's order.", "The gradients are those of the magnetic state, whose order, uneven filling of the orbitals or slight distortion can give a site a gradient or an asymmetry that the structure's symmetry forbids. Where it makes a site's atoms differ, the largest is given. An NQR line leaves out the hyperfine field of that order, which would split it."], "caution": "Some of these results are doubtful; see the notes after them.", "values": {"sites": {"Y": {"Vzz_1e21_V_per_m2": 3.15, "asymmetry": 0.69}, "Ni1": {"Vzz_1e21_V_per_m2": 0.41, "asymmetry": 0.74, "Vzz_axis": "along a", "isotope": "61Ni", "quadrupole_coupling_size_MHz": 1.6, "highest_NQR_line_MHz": 0.868}, "Ni2": {"Vzz_1e21_V_per_m2": -0.14, "asymmetry": 0.85, "Vzz_axis": "along c (towards a neighbouring P)", "isotope": "61Ni", "quadrupole_coupling_size_MHz": 0.566, "highest_NQR_line_MHz": 0.315}, "Ni3": {"Vzz_1e21_V_per_m2": -0.88, "asymmetry": 0.03, "Vzz_axis": "along a", "isotope": "61Ni", "quadrupole_coupling_size_MHz": 3.46, "highest_NQR_line_MHz": 1.73}, "Ni4": {"Vzz_1e21_V_per_m2": 1.07, "asymmetry": 0.69, "Vzz_axis": "at 42° to its shortest bond (to P)", "isotope": "61Ni", "quadrupole_coupling_size_MHz": 4.18, "highest_NQR_line_MHz": 2.25}, "Ni5": {"Vzz_1e21_V_per_m2": -2.22, "asymmetry": 0.43, "Vzz_axis": "at 55° to its shortest bond (to Ni)", "isotope": "61Ni", "quadrupole_coupling_size_MHz": 8.69, "highest_NQR_line_MHz": 4.47}, "P": {"Vzz_1e21_V_per_m2": -0.53, "asymmetry": 0.38}}}, "structure": {"cell": {"a": 3.861, "b": 16.03, "c": 4.817}, "sites": [["Y", "4d", 0, 0.12, 0], ["Ni", "2a", 0, 0, 0.5006], ["Ni", "2b", 0.5, 0, 0.8192], ["Ni", "4d", 0, 0.2071, 0.501], ["Ni", "4e", 0.5, 0.1166, 0.4988], ["Ni", "4e", 0.5, 0.2488, 0.7535], ["P", "2b", 0.5, 0, 0.2645]], "relaxed_in": "r²SCAN", "starting_structure": "a calculated one, made by putting other elements into a structure from the Materials Project or the Crystallography Open Database and relaxing it with the learned potential PET-OMat"}, "ground_state": {"method": "r²SCAN", "program": "our DFT code", "energy_above_hull_meV_per_atom": 16, "magnetic_order": "ferromagnetic", "kind_of_order_is_decided_in_this_method": false}, "notes_on_the_results": {"notes": ["At Ni1, a coarser mesh of k-points changes the gradient by 7%.", "At Ni2, a coarser mesh of k-points changes the gradient by 14%.", "By Löwdin's projections, Ni3's d orbitals hold 8.87 electrons, and dxy + dx²−y² − (dxz + dyz)/2 − dz² is +0.18, with z along the axis of Vzz; Ni4's d orbitals hold 8.87 electrons, and dxy + dx²−y² − (dxz + dyz)/2 − dz² is −0.02, with z along the axis of Vzz; Ni5's d orbitals hold 8.84 electrons, and dxy + dx²−y² − (dxz + dyz)/2 − dz² is +0.10, with z along the axis of Vzz. These counts move charge from anions to cations, so they compare only between sites with like neighbours, and to about 0.03 electron. A positive imbalance makes Vzz more positive, but uneven p orbitals, which aren't counted, often outweigh it.", "The gradient at Ni1, Ni2, Ni3, Ni4 and Ni5 is less sure than the known error says. In our repeats of gradients over 0.3 × 10²¹ V/m² that passed our other checks, our DFT code's and VASP's sizes differed by over a quarter at 17 of 48 sites of Ni and 12 of 44 of Ir, against 4% of all others.", "At Y and P, a coarser mesh of k-points may change the gradient by up to a quarter, or by 0.04 × 10²¹ V/m² where it is small.", "Where the asymmetry is near 1, Vzz's sign and axis say little.", "The remaining notes are on the crystal's structure and ground state.", "The magnetic order is undecided, since the lowest states are too close to rank with confidence. DFT often gives a metal weak moments that the real one lacks, so this one's may not be real."]}, "run_times": {"this_property": ["Our DFT code, r²SCAN single point with electric field gradients, 2 runs (11 atoms, spin-polarised): 73 s (560 k-points) and 2.2 min (1,296 k-points) on 16 vCPUs (AMD EPYC).", "Our DFT code, r²SCAN single point (11 atoms, 560 k-points, spin-polarised): 86 s on 16 vCPUs (AMD EPYC).", "Together these used 77 vCPU-minutes."]}}